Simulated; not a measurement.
{"material": "amorphous Hf₉₀Y₁₀ oxide", "family": "amorphous high-κ oxides", "design": {"base": "Hf", "second": "Y", "second_percent": 10, "third": null, "third_percent": 0, "fourth": null, "fourth_percent": 0, "nitrogen": 0}, "nominal_atomic_percent": {"Hf": 30.51, "O": 66.1, "Y": 3.39}, "method": "One cell of this glass, which learned potentials quenched from the melt and DFT then relaxed. One cell's values scatter about the glass's. Springs kept the hot anions from pairing. So fast a quench leaves more disorder than a real glass has, and the composition may really crystallise or unmix. VASP then calculated the cells in r²SCAN+rVV10 at one k-point, without spin. A cell counts as relaxed if no force is over 0.15 eV/Å. A learned potential proposes how the ions follow a strain or a field, and directions in which it slides are pinned. That can leave one cell's modulus a fifth too high. The moduli are Voigt's averages, an upper bound. Neighbours are counted within 1.32 times the cation's usual distance to its three nearest anions, and their means are over the cations. The mean bond length averages each kind of bond's median. The formation energy is from the elements' crystals and molecules, whose runs had their own cutoff and k-meshes, with no correction. The electrons' responses are plain r²SCAN's. The spectrum is of independent electrons on a finer mesh, with the empty bands raised by HSE06's shift. Tauc's line is fitted where α is 30,000 to 200,000 per cm, and no gap is given where it ends well below the cells' lowest transitions. The index is at 633 nm, from ε∞ in a finite field, with that spectrum's dispersion.", "check_against_measurements": {"summary": "Against measurements on dense films and bulk glasses of oxides and oxynitrides, this method's mean error, and its root-mean-square error in a change, were: density 1% low and 5% (45 cases); Young's modulus 18% low and 21% (29 cases); index 1% high and 3% (34 cases); dielectric constant κ 3% low and 37% (76 cases); Tauc gap 13% low and 23% (31 cases, and 1 with no value). Over amorphous materials of all sorts, they were 1% high and 2% for 50 bond lengths, and 1% high and 13% for 53 coordination numbers. No formation energy or thermal conductivity was compared.", "properties": {"density": {"bar": "met", "least_change_taken_as_resolved": "12%"}, "Young's modulus": {"bar": "missed, with an error in a change of 21% (23% among films), against a bar of 11% and 64% for predicting no change", "least_change_taken_as_resolved": "26%"}, "refractive index": {"bar": "missed, with an error in a change of 4.1% among films, against a bar of 3.5% and 19% for predicting no change", "least_change_taken_as_resolved": "7%"}, "dielectric constant κ": {"bar": "missed, with an error in a change of 37% (45% among films), against a bar of 15% and 90% for predicting no change", "least_change_taken_as_resolved": "57%"}, "Tauc gap": {"bar": "missed, with an error in a change of 23%, against a bar of 9% and 39% for predicting no change", "least_change_taken_as_resolved": "26%"}, "mean bond length": {"bar": "missed, with an error in a change of 2.7% among films, against a bar of 2% and 22% for predicting no change", "least_change_taken_as_resolved": "4%"}, "mean coordination number": {"bar": "missed, with an error in a change of 13% (15% among films), against a bar of 10% and 69% for predicting no change", "least_change_taken_as_resolved": "17%"}}}, "atoms_in_the_cell": {"Hf": 31, "O": 68, "Y": 4}, "density_g_per_cm3": 9.131, "youngs_modulus_gpa": 175.882, "mean_coordination": 6.629, "mean_bond_length_angstrom": 2.15, "formation_energy_ev_per_atom": -3.757, "bulk_modulus_gpa": 149.027, "shear_modulus_gpa": 67.475, "failures": [], "structure_from_the_learned_potential": {"cubic_cell_side_angstrom": 10.854, "positions_angstrom": {"Hf": [[4.717, 0.169, 5.894], [5.668, 5.605, 8.367], [10.225, 8.423, 8.332], [9.816, 0.173, 5.707], [1.436, 4.426, 1.685], [4.036, 8.082, 9.298], [9.906, 2.629, 0.454], [5.064, 6.752, 5.635], [9.145, 3.544, 4.278], [0.758, 5.175, 5.577], [1.757, 2.456, 4.215], [9.036, 5.866, 10.696], [9.638, 7.715, 4.371], [8.711, 0.45, 9.09], [6.375, 8.564, 0.548], [8.184, 0.935, 2.636], [5.332, 0.45, 9.3], [2.881, 1.9, 0.72], [6.962, 5.674, 2.721], [4.288, 5.473, 0.477], [6.708, 9.278, 3.856], [1.8, 8.217, 5.788], [6.984, 2.367, 7.111], [9.529, 9.462, 0.943], [6.474, 3.027, 0.181], [3.822, 7.419, 2.786], [2.654, 9.593, 0.631], [0.064, 2.614, 7.588], [8.687, 5.593, 7.013], [3.801, 3.176, 6.761], [0.841, 10.088, 3.009]], "O": [[5.609, 3.566, 7.971], [8.131, 3.796, 6.282], [6.59, 1.855, 1.865], [5.556, 2.414, 5.698], [8.699, 5.679, 1.802], [10.556, 4.734, 7.515], [5.488, 4.169, 1.717], [4.561, 9.762, 8.181], [2.363, 8.744, 2.649], [9.473, 7.443, 6.675], [2.549, 0.508, 10.204], [10.263, 2.018, 9.407], [6.044, 7.579, 9.549], [0.936, 2.461, 1.145], [0.962, 8.978, 7.461], [3.361, 1.674, 5.16], [10.52, 6.792, 9.475], [6.41, 0.322, 7.168], [8.967, 1.524, 7.267], [9.242, 2.689, 2.408], [0.694, 9.676, 0.915], [9.514, 5.509, 4.941], [8.562, 9.632, 4.713], [2.997, 9.921, 6.001], [7.573, 9.826, 1.898], [8.916, 9.865, 7.473], [0.563, 0.77, 7.019], [8.371, 7.874, 0.204], [9.932, 9.806, 9.782], [7.034, 1.811, 9.258], [0.543, 4.153, 3.465], [7.612, 7.343, 3.829], [7.211, 3.968, 3.78], [2.818, 4.006, 0.141], [8.353, 3.815, 10.8], [5.903, 0.309, 4.103], [3.692, 7.603, 0.563], [3.399, 7.51, 4.786], [4.782, 1.873, 10.702], [9.933, 0.006, 2.452], [5.319, 8.753, 2.472], [2.567, 0.35, 2.018], [2.25, 8.869, 9.593], [1.668, 6.426, 6.94], [5.714, 8.914, 5.579], [8.813, 0.873, 0.396], [0.741, 6.897, 4.552], [5.189, 6.089, 3.758], [5.76, 4.706, 10.183], [2.894, 5.737, 2.101], [7.949, 5.631, 8.889], [4.599, 7.389, 7.507], [4.481, 5.103, 6.563], [2.425, 4.029, 5.377], [4.021, 1.298, 7.713], [0.214, 9.313, 4.926], [3.669, 5.965, 9.353], [10.167, 8.327, 2.573], [10.801, 3.058, 5.562], [4.762, 9.802, 10.736], [8.631, 1.488, 4.606], [6.835, 6.504, 6.75], [0.015, 4.757, 0.228], [5.968, 6.653, 1.217], [1.965, 3.336, 7.979], [3.013, 2.938, 2.66], [7.061, 10.084, 9.609], [0.612, 0.836, 4.286]], "Y": [[5.295, 2.671, 3.474], [6.722, 8.873, 7.619], [1.463, 5.395, 8.928], [2.249, 10.664, 8.091]]}}, "structure_relaxed_by_dft": {"cubic_cell_side_angstrom": 10.826, "positions_angstrom": {"Hf": [[4.726, 0.163, 5.874], [5.66, 5.594, 8.333], [10.222, 8.396, 8.317], [9.794, 0.161, 5.695], [1.424, 4.416, 1.693], [4.01, 8.06, 9.244], [9.865, 2.601, 0.472], [5.086, 6.734, 5.6], [9.138, 3.536, 4.262], [0.768, 5.17, 5.583], [1.748, 2.46, 4.215], [9.013, 5.848, 10.674], [9.616, 7.68, 4.357], [8.694, 0.441, 9.083], [6.346, 8.549, 0.53], [8.118, 0.915, 2.678], [5.31, 0.448, 9.275], [2.861, 1.905, 0.707], [6.926, 5.641, 2.703], [4.276, 5.466, 0.467], [6.694, 9.23, 3.833], [1.805, 8.196, 5.772], [6.977, 2.355, 7.091], [9.499, 9.446, 0.946], [6.451, 3.019, 0.163], [3.794, 7.396, 2.786], [2.642, 9.568, 0.631], [0.044, 2.606, 7.581], [8.676, 5.585, 6.998], [3.801, 3.165, 6.737], [0.834, 10.086, 3.004]], "O": [[5.585, 3.539, 7.957], [8.119, 3.793, 6.278], [6.576, 1.868, 1.849], [5.556, 2.388, 5.681], [8.686, 5.656, 1.82], [10.528, 4.718, 7.525], [5.474, 4.167, 1.705], [4.544, 9.739, 8.138], [2.343, 8.73, 2.636], [9.483, 7.425, 6.652], [2.543, 0.51, 10.17], [10.233, 1.99, 9.398], [6.018, 7.56, 9.499], [0.922, 2.448, 1.143], [0.967, 8.979, 7.429], [3.364, 1.678, 5.131], [10.497, 6.767, 9.464], [6.404, 0.317, 7.16], [8.951, 1.515, 7.255], [9.207, 2.655, 2.416], [0.684, 9.696, 0.924], [9.495, 5.502, 4.942], [8.534, 9.595, 4.698], [2.997, 9.906, 5.956], [7.536, 9.787, 1.889], [8.896, 9.829, 7.468], [0.567, 0.779, 6.983], [8.343, 7.847, 0.201], [9.919, 9.773, 9.76], [7.023, 1.804, 9.244], [0.515, 4.138, 3.462], [7.564, 7.295, 3.849], [7.188, 3.949, 3.784], [2.786, 4.008, 0.117], [8.328, 3.806, 10.775], [5.963, 0.324, 4.068], [3.697, 7.591, 0.544], [3.409, 7.498, 4.779], [4.76, 1.878, 10.665], [9.872, 10.817, 2.49], [5.285, 8.729, 2.461], [2.577, 0.365, 2.02], [2.224, 8.847, 9.567], [1.669, 6.415, 6.945], [5.693, 8.913, 5.56], [8.793, 0.836, 0.409], [0.756, 6.877, 4.534], [5.146, 6.043, 3.727], [5.749, 4.701, 10.15], [2.862, 5.743, 2.066], [7.922, 5.613, 8.871], [4.567, 7.36, 7.457], [4.519, 5.074, 6.516], [2.43, 4.035, 5.363], [4.022, 1.289, 7.679], [0.212, 9.286, 4.905], [3.669, 5.942, 9.317], [10.137, 8.292, 2.56], [10.789, 3.067, 5.558], [4.732, 9.782, 10.691], [8.615, 1.497, 4.63], [6.839, 6.523, 6.742], [0.007, 4.733, 0.225], [5.952, 6.635, 1.199], [1.964, 3.311, 7.952], [2.979, 2.969, 2.64], [7.034, 10.047, 9.601], [0.594, 0.852, 4.281]], "Y": [[5.269, 2.674, 3.462], [6.717, 8.852, 7.593], [1.47, 5.345, 8.951], [2.241, 10.656, 8.064]]}}, "run_times": ["melt and quench on the learned potential PET-MAD-S 1.6, 3 runs (100 atoms): 3,846 to 5,684 s each on 4 vCPUs (Intel Xeon).", "r²SCAN+rVV10 relaxation in VASP, 6 runs (98 to 103 atoms): 281 to 1,684 s each on 16 vCPUs (AMD EPYC, Intel Xeon).", "r²SCAN response to a field in VASP, 4 runs (98 to 100 atoms): 1,065 to 2,289 s each on 16 vCPUs (AMD EPYC, Intel Xeon).", "r²SCAN+rVV10 force constants in VASP, 4 runs (98 to 100 atoms): 751 to 859 s each on 16 vCPUs (AMD EPYC).", "r²SCAN+rVV10 elastic constants in VASP, 6 runs (98 to 103 atoms): 814 to 1,845 s each on 16 vCPUs (AMD EPYC, Intel Xeon).", "HSE06 levels in VASP, 4 runs (98 to 100 atoms): 239 to 394 s each on 16 vCPUs (AMD EPYC, Intel Xeon).", "r²SCAN optical spectrum in VASP, 4 runs (98 to 100 atoms): 603 to 820 s each on 16 vCPUs (AMD EPYC, Intel Xeon).", "melt and quench on the learned potential PET-MAD-S 1.6 (with VASP's single points, to correct its pressure), 3 runs (98 to 103 atoms): 5,080 to 7,227 s each on 4 vCPUs (AMD EPYC)."]}